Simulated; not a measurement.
{"formula": "AgHg2AlTe4", "space_group": "I-42m", "property": "electric field gradients and quadrupole couplings", "method": {"name": "r²SCAN+rVV10", "program": "dft", "known_error": "These runs use's own PAW data, which differ from the ground state's."}, "notes": ["The gradients are for atoms at rest. Vzz is the tensor's principal value of largest size. A coupling is the size of eQVzz/h, for the isotope's tabulated quadrupole moment Q (Stone, IAEA, INDC(NDS)-0833, 2021).", "Spin–orbit coupling is left out, which can move the gradients at and beside Hg and Te. In our tests it moved some heavy elements' by next to nothing, and Bi's in Bi₂Se₃ by over half.", "We haven't compared a gradient at Hg with measurement, so the known error doesn't cover it.", "The remaining notes are on the crystal's structure and ground state.", "The ground state's two gaps alone don't show whether spin–orbit coupling has inverted the bands.", "r²SCAN+rVV10 puts Cu's and Ag's filled d levels too high, so such a compound's gap is typically 0.6 to 1.1 eV too narrow, and can close.", "With spin–orbit coupling a gap in r²SCAN+rVV10 is usually too narrow, unless the bands are inverted, so it needn't be nearer the real one than the gap without."], "structure": {"cell": {"a": 6.434, "c": 12.532}, "sites": [["Ag", "2a", 0, 0, 0], ["Hg", "4d", 0, 0.5, 0.25], ["Al", "2b", 0, 0, 0.5], ["Te", "8i", 0.2401, 0.2401, 0.3833]], "relaxed_in": "r²SCAN+rVV10", "starting_structure": "a calculated one from the Alexandria database"}, "values": {"sites": {"Ag": {"Vzz_1e21_V_per_m2": 3.57, "asymmetry": 0.0}, "Hg": {"Vzz_1e21_V_per_m2": -1.91, "asymmetry": 0.0, "Vzz_axis": "along c", "isotope": "201Hg", "quadrupole_coupling_size_MHz": 17.8, "highest_NQR_line_MHz": 8.92}, "Al": {"Vzz_1e21_V_per_m2": 0.184, "asymmetry": 0.0, "isotope": "27Al", "quadrupole_coupling_size_MHz": 0.653, "highest_NQR_line_MHz": 0.196}, "Te": {"Vzz_1e21_V_per_m2": -16.5, "asymmetry": 0.2}}}, "ground_state": {"method": "r²SCAN+rVV10", "program": "dft", "energy_above_hull_meV_per_atom": 2, "magnetic_order": "none"}, "run_times": {"this_property": ["r²SCAN+rVV10 single point with electric field gradients (8 atoms, 147 k-points): 14 s on 4 vCPUs (Intel Xeon)."]}}